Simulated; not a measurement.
{"formula": "CuTa2O6", "space_group": "Imm2", "property": "altermagnetism and spin splitting", "method": {"name": "r²SCAN+U (U = 3 eV on Cu)", "program": "dft", "known_error": "Its classing of a given order agreed with a second analysis for all 137 antiferromagnets in our tests, so it is as sure as the calculated order and structure."}, "notes": ["The values leave out spin–orbit coupling.", "The remaining notes are on the crystal's structure and ground state.", "In our tests on ten oxides and oxychlorides of divalent Cu, the gap in r²SCAN with a U missed measured ones by 0.4 eV on average, and was from 1.0 too narrow to 0.4 too wide.", "r²SCAN+U can choose the wrong magnetic order, or give one to a crystal that really has none."], "structure": {"cell": {"a": 5.648, "b": 7.431, "c": 5.179}, "sites": [["Cu", "2a", 0, 0, 0], ["Ta", "4d", 0, 0.2539, 0.4264], ["O", "2a", 0, 0, 0.5702], ["O", "2b", 0, 0.5, 0.3128], ["O", "8e", 0.2249, 0.1852, 0.1342]], "relaxed_in": "r²SCAN+U (U = 3 eV on Cu)", "starting_structure": "a calculated one from the Materials Project"}, "values": {"is_altermagnet": false, "largest_spin_moment_within_a_sphere_μB": 0.7}, "ground_state": {"method": "r²SCAN+U", "program": "dft", "energy_above_hull_meV_per_atom": 67, "magnetic_order": "antiferromagnetic"}, "notes_on_the_results": {"notes": ["In the calculated order, spins are opposed in all of the Cu–Cu pairs at 5.18 Å and in half at 5.34 Å. The real crystal's pattern can be another.", "It isn't an altermagnet, since a translation takes one spin's atoms to the other's, which makes the two spins' bands the same at every k-point. None of the orders that were searched is one.", "The remaining notes are on the crystal's structure and ground state.", "The crystal lies 67 meV per atom above another structure of this formula, one from OQMD in space group Pmmm."]}}